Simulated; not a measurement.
{"formula": "Sc4HfGa5", "space_group": "P4/mmm", "property": "orbital make-up of the electronic states", "method": {"name": "r²SCAN, with Löwdin's projections of the states", "program": "our DFT code", "known_error": "In our tests on 61 crystals, our DFT code and VASP agreed within 0.05 eV on a centre and 1 point on a share nine times in ten, but another choice of orbitals often changes a share by 10 to 60% of itself, and typically moves a centre by 0.1 eV, or by 0.3 for an early metal's d and 0.7 for a metal's p."}, "notes": ["Our DFT code projects the states on free atoms' orbitals, made orthogonal by Löwdin's method, and our own script averages over energy, so counts and shares are approximate.", "A shell's centre is the mean energy of the middle 80% of its filled states, over all its element's atoms, and its marks are the means around their 10% and 90% points. Its count includes its share of the bonds, so a formally empty shell has one too.", "Energies are from the Fermi level, and states are counted down to −17 eV. A shell may have gaps between its marks, so its centre is a mean and needn't be a level. Weight in a distant band can pull a mark far out, and the centre too.", "Densities of states are of both spins, and are converged to about 5%, except beside narrow peaks and in dips. Those at the Fermi level are averaged over about 0.1 eV, so beside a steep edge they take in its tail.", "The rest of the states lies in shells that aren't named, such as most elements' outer s, or in no orbital, as between the atoms. Most metals' empty p shells aren't projected on, so their neighbours' counts and shares take in part of that weight.", "The d shell of Sc is wide enough to take in part of the neighbours' states, so its weight in the filled states and at the Fermi level can be too high.", "These states are calculated without spin–orbit coupling, which would split Hf 5d."], "caution": "The crystal's structure or ground state is in some doubt; see the notes after the results.", "structure": {"cell": {"a": 3.043, "c": 19.925}, "sites": [["Sc", "2g", 0, 0, 0.1991], ["Sc", "2g", 0, 0, 0.4], ["Hf", "1a", 0, 0, 0], ["Ga", "1d", 0.5, 0.5, 0.5], ["Ga", "2h", 0.5, 0.5, 0.0992], ["Ga", "2h", 0.5, 0.5, 0.2999]], "relaxed_in": "r²SCAN", "starting_structure": "a calculated one from the Alexandria database"}, "values": {"filled_shells": {"Sc 3d": {"electrons_per_atom": 1.9, "centre_eV": -1.82, "lower_mark_eV": -5.5, "upper_mark_eV": -0.3}, "Hf 5d": {"electrons_per_atom": 3.1, "centre_eV": -2.22, "lower_mark_eV": -6.3, "upper_mark_eV": -0.4}, "Ga 4s": {"electrons_per_atom": 1.2, "centre_eV": -6.67, "lower_mark_eV": -8.8, "upper_mark_eV": -3.3}, "Ga 4p": {"electrons_per_atom": 2.4, "centre_eV": -2.74, "lower_mark_eV": -6.7, "upper_mark_eV": -0.9}}, "states_at_the_fermi_level_per_eV_per_atom": 0.58, "mean_states_per_eV_per_atom_in_ranges_from_the_fermi_level": {"−1.5 to 0 eV": 0.55, "−0.3 to 0 eV": 0.45, "0 to 0.3 eV": 0.62, "0 to 1.5 eV": 0.66}, "shares_at_the_fermi_level_percent": {"Sc 3d": 58, "Ga 4p": 20, "Hf 5d": 15, "Ga 4s": 3, "the rest": 5}, "states_at_the_fermi_level_per_eV_per_atom_of_its_element": {"Sc 3d": 0.84, "Hf 5d": 0.86, "Ga 4s": 0.032, "Ga 4p": 0.23}}, "ground_state": {"method": "r²SCAN", "program": "our DFT code", "energy_above_hull_meV_per_atom": 72, "magnetic_order": "antiferromagnetic", "kind_of_order_is_decided_in_this_method": false}, "notes_on_the_results": {"notes": ["Within 1.5 eV of the Fermi level the density of states, per eV and atom and averaged over about 0.1 eV, is highest (0.80) at +0.75 eV. Within 1.5 eV of the Fermi level it is lowest (0.37) at −0.25 eV.", "The remaining notes are on the crystal's structure and ground state.", "The magnetic order is undecided, since the lowest states are too close to rank with confidence. DFT often gives a metal weak moments that the real one lacks, so this one's may not be real."]}, "run_times": {"this_property": ["Our DFT code, r²SCAN single point with density of states (10 atoms, 432 k-points, 1,936-point k-mesh for the density of states, spin-polarised): 1.8 min on 16 vCPUs (AMD EPYC)."]}}